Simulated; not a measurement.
{"formula": "Na3MnF6", "space_group": "P2_1/c", "property": "magnetic ordering temperature, exchange couplings and magnons", "method": {"name": "r²SCAN+U (U = 1.7 eV on Mn) fit to collinear orders' energies, with a classical Monte Carlo", "program": "The DFT code and UppASD 6.0.2", "known_error": "On oxides and fluorides with a U it was mostly too low, and came within a quarter of the measured ordering temperature for 7 of 9 in our first test but only 1 of 11 in a second, where it gave 0.1 to 2 times the measured one, and it was far too high for a ferromagnetic iodide."}, "notes": ["These values belong to the calculated collinear order, which may well not be the real one, and another order would have others.", "The couplings are from the energies of collinear orders, with the relaxed crystal held. 17 runs were made, in cells of up to 40 atoms. The k-meshes have 18 to 36 points.", "The magnons are from linear spin-wave theory without anisotropy.", "The Curie–Weiss temperature is much rougher than an ordering temperature, and can have the wrong sign where couplings compete.", "A coupling's neighbours are the number of such pairs that an atom of its first site has, on average.", "With the same couplings, quantum spins S would have mean-field and Curie–Weiss temperatures (S + 1)/S times as large as these classical ones.", "With a U the couplings and magnons may still be too strong. Classical spins order too low, which can hide that in the temperature.", "The remaining notes are on the crystal's structure and ground state.", "In our tests on five chlorides and bromides, the gap in r²SCAN with a U was up to 1.5 eV too narrow. We have tested no fluoride, whose gap may be several eV too narrow.", "r²SCAN+U can choose the wrong magnetic order, or give one to a crystal that really has none."], "caution": "The crystal's structure or ground state is in some doubt; see the notes after the results.", "values": {"curie_temperature_K": 0.69, "mean_field_temperature_K": 0.88, "curie_weiss_temperature_K": 0.88, "model_keeps_the_order": true, "magnon_bandwidth_meV": 0.17, "spin_wave_stiffness_meV_Å2": 0.57, "exchange_stiffness_pJ_per_m": 0.01, "mean_spins_with_what_they_induce_μB": {"Mn": 4.0}, "chief_couplings": [{"pair": "Mn–Mn", "distance_Å": 5.41, "neighbours": 2, "J_meV": 0.02}, {"pair": "Mn–Mn", "distance_Å": 5.57, "neighbours": 4, "J_meV": 0.02}, {"pair": "Mn–Mn", "distance_Å": 5.65, "neighbours": 2, "J_meV": 0.01}, {"pair": "Mn–Mn", "distance_Å": 5.69, "neighbours": 4, "J_meV": 0.02}, {"pair": "Mn–Mn", "distance_Å": 8.1, "neighbours": 2, "J_meV": 0.0}]}, "structure": {"cell": {"a": 5.409, "b": 5.65, "c": 9.596, "beta": 122.46}, "sites": [["Na", "2a", 0, 0, 0], ["Na", "4e", 0.2669, 0.0608, 0.7528], ["Mn", "2d", 0.5, 0, 0.5], ["F", "4e", 0.1391, 0.0599, 0.2628], ["F", "4e", 0.2816, 0.6754, 0.0609], ["F", "4e", 0.4034, 0.2217, 0.0694]], "relaxed_in": "r²SCAN+U (U = 1.7 eV on Mn)", "starting_structure": "a measured one from the Crystallography Open Database"}, "ground_state": {"method": "r²SCAN+U", "program": "dft", "energy_above_hull_meV_per_atom": 0, "magnetic_order": "ferromagnetic", "kind_of_order_is_decided_in_this_method": false}, "notes_on_the_results": {"notes": ["They are fitted to E = −Σ J e·e over pairs of unit vectors, so a positive J favours parallel spins. There are 6 couplings, out to 8.1 Å, which take in those of longer bonds. Of the couplings, 1 is too small to tell from none, and taken as none. The fit has no separate term for one bond within that reach. The fit misses the energies by 0.00 meV per spin, where those energies span 0.18 meV per spin.", "All of one atom's couplings add up to: Mn +0.23 meV.", "In the model this order is stable against every small turn, so no spiral, canting or other order lies lower.", "The remaining notes are on the crystal's structure and ground state.", "The magnetic order is undecided, since the lowest states are too close to rank with confidence."]}, "run_times": {"this_property": ["r²SCAN+U single point, 16 runs (spin-polarised): from 10 s (40 atoms, 24 k-points) to 21 s (40 atoms, 3×3×3 k-mesh) on 16 vCPUs (AMD EPYC), summing to 4.2 min.", "r²SCAN+U single point (20 atoms, 36 k-points, spin-polarised): 15 s on 4 vCPUs (AMD EPYC).", "UppASD, classical Heisenberg Monte Carlo temperature scan with the model's ground state and spin waves (2 spins and 14 couplings per cell, supercells of some thousands of spins): 13 s on 16 vCPUs (Intel Xeon).", "Together these used 71 vCPU-minutes."]}}